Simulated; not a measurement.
{"formula": "Li2TiF6", "space_group": "P4_2/mnm", "property": "Seebeck coefficient against doping and temperature", "of": {"carriers": "holes"}, "method": {"name": "Boltzmann equation at a constant relaxation time, on HSE06's bands with spin–orbit coupling, as our own script fitted them to its levels and r²SCAN's", "program": "The DFT code and BoltzTraP2 26.3.1", "known_error": "In our only tests with gaps over 1 eV in r²SCAN, on three oxides and TiCoSb, whose gaps reach 2.2 eV, it fell short of all 14 measured coefficients, typically by a third. Our checks add no k-points between the lines that a note describes, so a value can occasionally be off by several times what they show, above all where many bands cross near an edge, as in a supercell."}, "notes": ["Each mass is that of one parabolic band with as many holes and the same conductivity or Seebeck coefficient.", "The values without an axis are for grains of all orientations side by side.", "While one sign of carrier conducts, the coefficient depends on how the relaxation time changes with energy, and not on its length. The second set of values has scattering in proportion to the density of states, which in doped crystals missed measurements by more, nearly always falling short, and sometimes had the wrong sign.", "Doping only moves the Fermi level in the static crystal's bands, which is crude at 10²¹ per cm³. Phonon drag and polarons are left out, and whether the crystal can be so doped or so heated isn't calculated.", "The remaining notes are on the crystal's structure and ground state.", "The gap of a halide in r²SCAN is typically 25 to 35% too narrow, by our tests."], "caution": "Some of these results are doubtful; see the notes after them.", "structure": {"cell": {"a": 4.623, "c": 8.876}, "sites": [["Li", "4e", 0, 0, 0.3384], ["Ti", "2a", 0, 0, 0], ["F", "4f", 0.2874, 0.2874, 0], ["F", "8j", 0.3056, 0.3056, 0.3452]], "relaxed_in": "r²SCAN", "starting_structure": "a measured one from the Crystallography Open Database"}, "values": {"net_doping_per_cm3": [1e+18, 1e+19, 1e+20, 1e+21], "seebeck_coefficient_microvolt_per_K": {"300 K": [659, 461, 266, 102], "600 K": [757, 559, 362, 179], "900 K": [815, 617, 419, 228]}, "seebeck_coefficient_with_scattering_by_density_of_states_microvolt_per_K": {"300 K": [606, 408, 214, 48], "600 K": [691, 493, 296, 112], "900 K": [748, 550, 352, 160]}, "seebeck_coefficient_by_axis_microvolt_per_K": {"a": {"300 K": [662, 464, 270, 108], "600 K": [764, 565, 369, 186], "900 K": [822, 624, 426, 234]}, "c": {"300 K": [650, 452, 257, null], "600 K": [737, 539, 342, 157], "900 K": [793, 594, 397, 205]}}, "conductivity_over_relaxation_time_1e18_per_ohm_m_s": {"300 K": [0.007, 0.07, 0.69, 5.8], "600 K": [0.0054, 0.054, 0.54, 4.8], "900 K": [0.0041, 0.04, 0.4, 3.7]}, "conductivity_over_relaxation_time_by_axis_1e18_per_ohm_m_s": {"a": {"300 K": [0.0075, 0.075, 0.74, 6.5], "600 K": [0.0061, 0.061, 0.61, 5.5], "900 K": [0.0047, 0.047, 0.47, 4.3]}, "c": {"300 K": [0.0059, 0.059, 0.57, 4.4], "600 K": [0.0041, 0.041, 0.4, 3.4], "900 K": [0.0027, 0.027, 0.27, 2.4]}}, "fermi_level_below_the_valence_band_top_eV": {"300 K": [-0.14, -0.08, -0.01, 0.08], "600 K": [-0.33, -0.21, -0.09, 0.05], "900 K": [-0.56, -0.38, -0.2, -0.01]}, "conductivity_mass_in_electron_masses": {"300 K": [4.0, 4.0, 4.1, 4.8], "600 K": [5.2, 5.2, 5.2, 5.9], "900 K": [7.0, 7.0, 7.0, 7.6]}, "seebeck_mass_in_electron_masses": {"300 K": [3.6, 3.6, 3.6, 3.7], "600 K": [3.9, 3.9, 3.9, 4.0], "900 K": [4.0, 4.0, 4.0, 4.1]}, "highest_power_factor_over_relaxation_time_1e10_W_per_m_K2_s": {"300 K": 6.6, "600 K": 15, "900 K": 19}, "doping_at_that_power_factor_per_cm3": {"300 K": 4e+20, "600 K": 1e+21, "900 K": 1e+21}, "seebeck_coefficient_at_that_power_factor_microvolt_per_K": {"300 K": 151, "600 K": 179, "900 K": 228}, "gap_of_these_bands_eV": 6.79}, "ground_state": {"method": "r²SCAN", "program": "dft", "energy_above_hull_meV_per_atom": 0, "magnetic_order": "none"}, "notes_on_the_results": {"notes": ["The bands are r²SCAN's, corrected by a fit to HSE06's own levels at 38 k-points. Near the edges the fit misses a point that is left out of it by about 3 meV, on average.", "The bands have a gap of 6.79 eV, against a gap of 5.10 eV in r²SCAN with spin–orbit coupling.", "Within 0.3 eV of their top, the valence bands have maxima at Γ (one valley).", "The sums count the calculated bands' states within 1.2 eV of the band edges, with BoltzTraP2's limit on the Fermi function's argument (fd._FD_XMAX) set to 60. For the second set, our script finds the mean squared velocity at each energy in bins of 0.005 meV, on up to eight randomly shifted k-meshes.", "BoltzTraP2 interpolated the bands from 140 k-points that symmetry leaves distinct, and misses further points near the edges by about 1 meV. The crystal's lattice planes lie up to 8.9 Å apart, so each k-point near a band edge was put on a line of 12 across the zone, at right angles to those planes. As a check, the sums were repeated with lines of half as many, and with a Fourier series that is smoother from one line to the next, each time with other random shifts. That changes the given tables of Seebeck coefficients and conductivities by 5% or less, with a coefficient's size taken as at least 86 μV/K and at most 500. Any that it changes by over 5%, or doesn't give, is null, as is an axis's coefficient wherever its conductivity is. So is any mass or power factor that rests on one, or itself changes by over 10%, or whose best doping isn't settled.", "The highest power factor is sought among the dopings of 10¹⁷ to 10²¹ per cm³ that give the coefficient the carriers' own sign, and leave the Fermi level within 0.5 eV of the gap. At 600 and 900 K it is still rising at one of those limits."]}, "run_times": {"this_property": ["r²SCAN+SOC single point with band energies, 3 runs (18 atoms, 75 k-points): from 7 s (bands at 6 k-points) to 11 s (bands at 30 k-points) on 16 vCPUs (AMD EPYC), summing to 26 s.", "Gaussian-process model of a hybrid's correction to the bands, 3 runs: 1 to 2 s each on 4 vCPUs (AMD EPYC), summing to 4 s.", "HSE06+SOC single point with band energies, 2 runs (18 atoms, 18 k-points, light settings): 57 s (bands at 14 k-points) and 80 s (bands at 18 k-points) on 16 vCPUs (AMD EPYC).", "r²SCAN+SOC single point with band energies (18 atoms, 75 k-points, bands at 110 k-points): 48 s on 16 vCPUs (Intel Xeon).", "BoltzTraP2, band interpolation and Boltzmann transport, 3 runs (18 atoms, 22 bands): from 41 s to 49 s (both of those: 140 irreducible k-points) on 4 vCPUs (AMD EPYC), summing to 2.2 min.", "BoltzTraP2, band interpolation and search for valleys (18 atoms, 22 bands, 36 irreducible k-points): 3 s on 4 vCPUs (AMD EPYC).", "Together these used 66 vCPU-minutes."]}}